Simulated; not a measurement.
{"material": "amorphous SiO₂/largely crystalline HfO₂ with an oxide layer of Cs, at 3.6×10¹⁴ cations/cm²", "family": "thinner and thicker dipole layers between amorphous silica and largely crystalline hafnia", "design": {"dopant": "Cs", "codopant": null, "share": 50, "cations": 4}, "added_cations_1e14_per_cm2": {"Cs": 3.63}, "method": "Learned potentials made this structure. NEP89 quenched the two films, and PET-MAD relaxed them, and then, with every mass set to 25 u, melted the middle of the stack at 5000 K, held it at 3200 K for 4.5 ps, cooled it to 1400 K in 9 ps and then to 100 K, and relaxed it. r²SCAN at 500 eV (PAW, Γ point, dipole correction) then relaxed it for up to 12 steps, towards 0.12 eV/Å. Atoms tagged 0 stayed where the potentials put them, and those tagged 2 moved as one body. The undoped stacks' and crystalline oxides' values were calculated beforehand in the DFT code, with the same PAW files. A threshold shift is the vacuum step of a blank, which is the same stack with a layer of HfO₂, less this stack's. The blank's layer has as many cations as this one. What HSE06 adds to the blank is taken from a blank with eight. No cell was tested for whether bonds still join the silica to the hafnia.", "check_against_measurements": "At this dose the method failed its check. With La, Al and Y, mean shifts from the blank were 0.165 V off, where predicting no shift gives 0.166, though the three came out in the measured order. From the stack with no layer, which wasn't the check's zero, they were 0.05 V off. The measured values were interpolated or scaled from other doses, and the other elements and quantities are unchecked at this one. No measured shift was compared for Cs.", "limits": "There is no silicon channel, gate metal or fixed charge, and the layer was put at the interface by hand. The potentials have no explicit long-range electrostatics. PET-MAD's energies favour large dipoles more than r²SCAN's do, so it probably exaggerates differences between layers. The slab's free faces can set its gap. The melt's height is fixed by an assumed volume for each oxide, which the added thickness mostly repeats.", "note": "This is one small glass. Its step scatters from glass to glass by 0.6 to 1.2 V, depending on the layer, so only the mean of many is a prediction. A state's shares are as the DFT code divides it among the atoms, and another division would give other shares.", "zero_of_the_shifts": "The blank only adds HfO₂ to HfO₂, which should shift nothing, yet its vacuum step lies 0.21 ± 0.05 V from that of the stack with no layer, for an unknown cause. So the zero of these shifts is unsure by about that much, and those from the blank were mostly more negative than the measured ones.", "threshold_shift_of_all_cells_V": {"mean": -1.535, "standard_error": 0.116, "cells": 126, "mean_from_the_stack_with_no_layer": -1.317}, "r2SCAN": {"vacuum_step_hafnia_less_silica_eV": -0.084, "slab_gap_eV": 3.938, "highest_filled_state_shares": {"O": 0.96, "Si": 0.0, "Hf": 0.04, "Cs": 0.0}, "lowest_empty_state_shares": {"O": 0.65, "Si": 0.13, "Hf": 0.14, "Cs": 0.09}, "threshold_shift_V": -0.832, "largest_force_left_eV_per_angstrom": 0.1, "dopants": {"Cs": {"effective_coordination_number": 6.35, "oxygen_bond_angstrom": 3.169, "share_of_its_oxygens_on_Si": 0.65, "share_of_its_oxygens_on_Hf": 0.43}}, "Si_O_Si_bridges": 46, "oxygens_on_one_Si": 4, "O_O_bonds": 0}, "structure_from_the_learned_potentials": {"cell_angstrom": [10.5, 10.5, 29.0], "elements": "O Si O O O O O O Si Si O O O Si O O O Si O O Si O O O Si Si O Si Si Si Si O O O O O O Si Si O Si O Si O O O O O Si Si O O O Si O O O Si O O Si O Si O O Si Si O O O O O Hf O O O Hf O O O O O O O O O Hf O Hf O O O O O O O Hf O O O O O Hf O Hf O O O Hf O Hf Hf Hf O O O Hf O Hf Hf O O O Hf Hf O Hf O Hf O O Hf O O O Hf O Hf Hf Hf O Hf O O O O Cs Cs Cs Cs", "tags": "110000110001111101010001101100011000100010010101110001001001010101101000212111222211222212122122111221111212222212121111211221222122111112122111111111", "positions_angstrom": [[0.244, 4.413, 12.098], [0.817, 1.164, 9.528], [7.84, 9.416, 5.906], [8.157, 5.403, 7.696], [1.144, 0.239, 6.153], [3.814, 4.537, 5.894], [6.321, 8.785, 10.575], [6.58, 0.889, 10.028], [5.002, 1.686, 6.429], [2.759, 5.348, 6.856], [5.724, 2.92, 5.683], [4.013, 0.75, 12.072], [4.194, 10.123, 9.71], [4.234, 9.934, 13.052], [8.018, 4.658, 12.397], [6.459, 6.832, 12.41], [7.448, 3.324, 9.204], [9.4, 5.19, 11.651], [1.737, 1.59, 8.275], [3.287, 9.011, 12.03], [8.158, 5.497, 6.068], [0.932, 2.723, 5.955], [3.029, 6.828, 6.275], [9.212, 5.042, 10.055], [9.705, 8.329, 12.039], [9.995, 9.21, 8.959], [9.845, 8.62, 10.43], [1.331, 3.165, 11.831], [6.322, 9.556, 6.472], [4.019, 7.942, 6.89], [8.679, 4.283, 8.746], [4.883, 5.52, 10.324], [9.609, 6.693, 12.149], [1.177, 5.092, 6.755], [6.14, 9.698, 8.09], [0.122, 8.522, 5.91], [1.32, 2.196, 13.044], [4.744, 5.787, 8.752], [5.435, 4.437, 6.137], [9.903, 0.354, 9.008], [6.598, 5.308, 12.974], [5.652, 0.36, 5.812], [0.051, 3.935, 6.533], [5.299, 4.41, 12.522], [9.838, 3.474, 7.928], [5.038, 2.952, 10.312], [8.956, 8.503, 7.946], [1.722, 0.159, 10.462], [3.194, 10.303, 10.967], [6.157, 2.323, 9.341], [4.578, 7.365, 8.327], [5.369, 8.294, 6.059], [9.338, 4.465, 5.579], [6.671, 8.406, 12.115], [8.583, 6.984, 5.668], [2.973, 9.179, 6.8], [0.602, 2.472, 10.463], [1.333, 9.26, 6.757], [5.412, 1.902, 7.974], [2.823, 3.925, 11.452], [9.041, 8.372, 6.324], [5.741, 9.327, 13.082], [1.845, 1.586, 6.656], [8.181, 8.858, 12.428], [5.596, 4.886, 7.7], [4.414, 4.163, 11.173], [5.813, 9.984, 9.617], [3.397, 1.702, 6.246], [0.249, 8.921, 13.017], [3.217, 5.222, 8.439], [0.969, 8.95, 8.314], [6.674, 5.241, 5.439], [6.518, 7.784, 23.135], [3.813, 10.158, 14.569], [10.474, 6.046, 23.508], [1.484, 7.346, 16.788], [8.212, 2.858, 18.24], [4.287, 4.178, 17.907], [2.416, 9.542, 23.556], [5.221, 9.533, 23.505], [2.735, 4.286, 21.732], [0.015, 4.297, 21.545], [4.048, 2.283, 19.843], [6.55, 2.521, 19.423], [2.417, 6.036, 23.55], [7.991, 0.787, 21.744], [6.517, 0.785, 23.132], [7.663, 9.538, 23.561], [0.221, 4.603, 19.38], [0.022, 0.788, 21.548], [6.767, 4.258, 17.48], [10.467, 2.549, 23.499], [2.74, 0.787, 21.74], [9.521, 4.283, 17.875], [5.272, 7.778, 21.547], [7.993, 7.791, 21.751], [4.374, 1.03, 15.924], [2.75, 1.619, 16.751], [9.199, 2.643, 19.958], [5.264, 4.283, 21.539], [2.411, 2.541, 23.55], [4.136, 7.6, 17.698], [5.558, 0.609, 19.477], [9.132, 1.183, 17.774], [5.632, 4.502, 19.365], [0.023, 7.803, 21.556], [3.731, 5.504, 15.795], [7.987, 4.293, 21.738], [3.855, 6.036, 22.022], [7.658, 2.538, 23.55], [9.105, 6.041, 22.035], [1.267, 4.29, 23.128], [2.877, 6.071, 17.545], [5.27, 0.78, 21.544], [4.115, 9.66, 19.904], [5.22, 6.029, 23.5], [4.981, 7.852, 19.401], [1.088, 9.991, 18.529], [0.618, 8.065, 18.393], [5.384, 4.438, 15.985], [5.216, 2.536, 23.497], [1.722, 4.364, 17.914], [5.375, 0.62, 17.508], [1.273, 7.791, 23.138], [1.268, 0.79, 23.133], [6.558, 6.42, 19.251], [3.856, 9.537, 22.027], [7.663, 6.034, 23.559], [9.1, 2.542, 22.025], [9.256, 9.487, 19.938], [10.473, 9.549, 23.519], [3.851, 2.537, 22.021], [4.099, 5.943, 19.854], [9.221, 6.076, 19.962], [9.253, 7.828, 17.785], [10.316, 0.755, 19.359], [1.33, 6.408, 19.247], [6.513, 4.286, 23.127], [2.745, 2.718, 18.379], [9.109, 9.542, 22.039], [2.741, 7.789, 21.743], [8.148, 7.765, 19.402], [1.107, 2.408, 19.406], [6.59, 9.192, 19.292], [6.602, 5.277, 14.577], [5.208, 2.639, 15.244], [8.711, 1.43, 12.315], [0.602, 0.189, 15.254], [2.249, 6.67, 13.498], [9.413, 6.004, 15.523]]}, "structure_after_r2SCAN": {"cell_angstrom": [10.5, 10.5, 29.0], "elements": "O Si O O O O O O Si Si O O O Si O O O Si O O Si O O O Si Si O Si Si Si Si O O O O O O Si Si O Si O Si O O O O O Si Si O O O Si O O O Si O O Si O Si O O Si Si O O O O O Hf O O O Hf O O O O O O O O O Hf O Hf O O O O O O O Hf O O O O O Hf O Hf O O O Hf O Hf Hf Hf O O O Hf O Hf Hf O O O Hf Hf O Hf O Hf O O Hf O O O Hf O Hf Hf Hf O Hf O O O O Cs Cs Cs Cs", "tags": "110000110001111101010001101100011000100010010101110001001001010101101000212111222211222212122122111221111212222212121111211221222122111112122111111111", "positions_angstrom": [[0.248, 4.405, 12.091], [0.817, 1.168, 9.532], [7.84, 9.416, 5.906], [8.157, 5.403, 7.696], [1.144, 0.239, 6.153], [3.814, 4.537, 5.894], [6.337, 8.783, 10.552], [6.583, 0.888, 10.022], [5.002, 1.686, 6.429], [2.759, 5.348, 6.856], [5.724, 2.92, 5.683], [4.042, 0.773, 12.057], [4.193, 10.117, 9.717], [4.249, 9.971, 13.066], [8.015, 4.658, 12.338], [6.458, 6.832, 12.354], [7.448, 3.324, 9.204], [9.412, 5.189, 11.637], [1.737, 1.59, 8.275], [3.275, 9.049, 12.064], [8.158, 5.497, 6.068], [0.932, 2.723, 5.955], [3.029, 6.828, 6.275], [9.24, 5.046, 10.036], [9.705, 8.329, 12.034], [9.995, 9.21, 8.959], [9.841, 8.615, 10.422], [1.345, 3.176, 11.811], [6.322, 9.556, 6.472], [4.019, 7.942, 6.89], [8.679, 4.283, 8.746], [4.888, 5.522, 10.317], [9.626, 6.693, 12.128], [1.177, 5.092, 6.755], [6.14, 9.698, 8.09], [0.122, 8.522, 5.91], [1.344, 2.179, 12.998], [4.744, 5.787, 8.752], [5.435, 4.437, 6.137], [9.903, 0.354, 9.008], [6.619, 5.321, 12.949], [5.652, 0.36, 5.812], [0.051, 3.935, 6.533], [5.309, 4.429, 12.518], [9.838, 3.474, 7.928], [5.042, 2.96, 10.306], [8.956, 8.503, 7.946], [1.73, 0.17, 10.461], [3.2, 10.316, 10.983], [6.158, 2.322, 9.345], [4.578, 7.365, 8.327], [5.369, 8.294, 6.059], [9.338, 4.465, 5.579], [6.672, 8.406, 12.095], [8.583, 6.984, 5.668], [2.973, 9.179, 6.8], [0.611, 2.49, 10.44], [1.333, 9.26, 6.757], [5.412, 1.902, 7.974], [2.832, 3.933, 11.431], [9.041, 8.372, 6.324], [5.741, 9.326, 13.056], [1.845, 1.586, 6.656], [8.182, 8.851, 12.418], [5.596, 4.886, 7.7], [4.426, 4.171, 11.175], [5.811, 9.987, 9.618], [3.397, 1.702, 6.246], [0.246, 8.958, 12.994], [3.217, 5.222, 8.439], [0.969, 8.95, 8.314], [6.674, 5.241, 5.439], [6.778, 7.957, 23.127], [3.87, 10.244, 14.58], [10.734, 6.218, 23.501], [1.645, 7.512, 16.736], [8.446, 3.03, 18.228], [4.507, 4.338, 17.912], [2.676, 9.715, 23.548], [5.481, 9.706, 23.497], [2.995, 4.459, 21.724], [0.276, 4.47, 21.537], [4.282, 2.453, 19.836], [6.785, 2.692, 19.399], [2.677, 6.209, 23.542], [8.251, 0.96, 21.736], [6.777, 0.958, 23.124], [7.923, 9.711, 23.554], [0.439, 4.776, 19.371], [0.282, 0.962, 21.54], [6.984, 4.406, 17.429], [10.727, 2.722, 23.491], [3.001, 0.96, 21.733], [9.761, 4.452, 17.85], [5.532, 7.952, 21.539], [8.254, 7.964, 21.743], [4.454, 1.136, 15.927], [2.862, 1.818, 16.713], [9.441, 2.828, 19.933], [5.524, 4.456, 21.531], [2.671, 2.714, 23.543], [4.332, 7.772, 17.69], [5.776, 0.779, 19.474], [9.337, 1.351, 17.748], [5.856, 4.675, 19.356], [0.284, 7.976, 21.548], [3.886, 5.62, 15.784], [8.248, 4.466, 21.731], [4.115, 6.209, 22.014], [7.918, 2.711, 23.542], [9.366, 6.214, 22.027], [1.527, 4.463, 23.121], [3.053, 6.266, 17.52], [5.53, 0.953, 21.536], [4.348, 9.827, 19.899], [5.48, 6.202, 23.493], [5.193, 8.017, 19.393], [1.283, 10.17, 18.45], [0.787, 8.243, 18.356], [5.519, 4.524, 16.007], [5.476, 2.71, 23.49], [1.967, 4.539, 17.968], [5.455, 0.779, 17.515], [1.533, 7.964, 23.131], [1.528, 0.963, 23.125], [6.783, 6.587, 19.21], [4.117, 9.71, 22.019], [7.923, 6.207, 23.552], [9.361, 2.715, 22.017], [9.515, 9.646, 19.916], [10.733, 9.722, 23.512], [4.111, 2.71, 22.013], [4.342, 6.115, 19.855], [9.467, 6.261, 19.942], [9.418, 8.002, 17.756], [10.542, 0.917, 19.342], [1.548, 6.616, 19.203], [6.773, 4.459, 23.119], [2.969, 2.875, 18.378], [9.37, 9.715, 22.031], [3.002, 7.962, 21.736], [8.354, 7.94, 19.4], [1.345, 2.545, 19.396], [6.811, 9.366, 19.272], [6.692, 5.328, 14.543], [5.325, 2.726, 15.259], [8.805, 1.392, 12.422], [0.714, 0.254, 15.265], [2.271, 6.694, 13.575], [9.41, 6.181, 15.559]]}, "run_times": ["melt and quench of 2 cells with the learned potential PET-MAD, 64 runs (150 atoms): 2,106 to 4,467 s each on 4 vCPUs (AMD EPYC, Intel Xeon).", "r²SCAN relaxation, 127 runs (150 atoms): 109 to 1,030 s each on 16 vCPUs (AMD EPYC, Intel Xeon).", "HSE06 single point, 4 runs (150 atoms): 405 to 669 s each on 16 vCPUs (AMD EPYC, Intel Xeon)."]}